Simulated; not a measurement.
{"formula": "RbLiMn2Br6", "space_group": "C2/c", "property": "magnetic ground state among collinear orders", "method": {"name": "r²SCAN+U+rVV10 (U = 1.7 eV on Mn)", "program": "dft", "known_error": "On oxides and halides with a U in our tests, it told rightly whether a magnet has a net moment or is an antiferromagnet in 158 of 184, missed measured ordered moments by 0.3 μB on average, and gave an order to 10 of 11 that really have none. Its competing phases and elements may have used any of our builds. Put on one zero, their energies agreed within 0.13 meV per atom in nine of ten, but about one magnetic run in fifty ended in another state."}, "notes": ["The moments are spins alone, and a site's is that within a sphere whose radius is about 0.4 of its atom's shortest bond.", "In our tests on five chlorides and bromides, the gap in r²SCAN with a U was up to 1.5 eV too narrow."], "caution": "Some of these results are doubtful; see the notes after them.", "structure": {"cell": {"a": 14.198, "b": 12.546, "c": 7.924, "beta": 112.14}, "sites": [["Rb", "4e", 0, 0.1657, 0.25], ["Li", "4e", 0, 0.8219, 0.25], ["Mn", "8f", 0.1886, 0.4362, 0.1972], ["Br", "8f", 0.1253, 0.2723, 0.0144], ["Br", "8f", 0.1212, 0.0557, 0.6665], ["Br", "8f", 0.1315, 0.41, 0.4683]], "relaxed_in": "r²SCAN+U+rVV10 (U = 1.7 eV on Mn)", "starting_structure": "a calculated one from the Alexandria database"}, "values": {"magnetic_order": "antiferromagnetic", "kind_of_order_is_decided_in_this_method": true, "net_moment_μB_per_formula_unit": 0.0, "site_moments_μB": {"Mn": [4.42, -4.42]}, "list_of_orders": [{"order": "the ground state's order (spins opposed in all of the Mn–Mn pairs at 4.27 Å, none at 5.33 Å and none at 6.23 Å)", "energy_meV_per_magnetic_atom": -11.4}, {"order": "spins opposed in all of the Mn–Mn pairs at 4.27 Å, none at 5.33 Å and all at 6.23 Å", "energy_meV_per_magnetic_atom": -11.2}, {"order": "spins opposed in all of the Mn–Mn pairs at 4.27 Å, all at 5.33 Å and all at 6.23 Å", "energy_meV_per_magnetic_atom": -11.2}, {"order": "spins opposed in all of the Mn–Mn pairs at 4.27 Å, all at 5.33 Å and none at 6.23 Å", "energy_meV_per_magnetic_atom": -11.1}, {"order": "parallel spins", "energy_meV_per_magnetic_atom": 0}]}, "ground_state": {"method": "r²SCAN+U+rVV10", "program": "dft", "energy_above_hull_meV_per_atom": 97}, "notes_on_the_results": {"notes": ["By their coarse meshes of k-points, the list's energies can be several meV off.", "The crystal's relaxation moved far from the starting structure.", "Spins are opposed in all of the Mn–Mn pairs at 4.27 Å and in none at 5.33 Å. The spins form (110) layers 1.2 to 4.5 Å apart, two up and two down.", "This is the lowest state found from 14 collinear starts. The list's distances and energies, per Mn, are from rougher runs with fewer k-points, on the structure relaxed from parallel spins. With the full k-points, and relaxed only where that promised a gain, this state lies 11.3 meV per Mn below parallel spins. Relaxing this order promised next to no gain, so its structure is the one to which the parallel start relaxed. The list leaves out further states, from −5.8 up."]}}